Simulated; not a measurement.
{"series": "Nb in the voids of amorphous equal alloys of Ru", "what_changes": "the other metal", "about": "These values are gathered from the members' own records, and the series may have further members that aren't given here. A pair of members is compared in the methods that have both. The methods disagree on it if two put it in opposite orders, each by more than any stated margin, and it's otherwise too close to tell if one is within that margin. Signs are counted likewise. A percentage is null where the mean size is within the margin. Agreement between methods doesn't show that they're right.", "quantities": [{"quantity": "the mean solution energy of an extra atom that was put into a void, against its element, in eV", "methods_and_checks": ["Plane-wave PAW DFT, on paths that a learned potential proposed, in cells of 100 to 120 atoms that learned potentials quenched. The other methods are single points on them, and PBEsol's and RPBE's are scaled to their own volumes. This missed its check. In 16 scored cases in glasses of metals alone, the main method's mean barrier was on average 48% from the measured activation energy of diffusion (Hahn et al., 1987; Dörner and Mehrer, 1991; Sharma et al., 1994; Faupel et al., 2003; Rigoni et al., 2024), and too low in all, where our mark was 20%. So these single hops' barriers and rates shouldn't be taken for those of long-range diffusion. Changes between guests in one glass were off by a mean of 0.18 eV, or 65% of their measured size, and 8 of the 8 over 0.3 eV had the right sign. Ag's mean barrier in CuZr was 32% over a doubtful measurement that we had set aside beforehand. No solution energy was checked. Sites differ, so in nitrides and carbides a case's mean solution energy has a standard error of about 0.24 eV (34% of its typical size), and its mean barrier one of 0.23 eV (18%). In other hosts those are 0.16 eV (26%) and 0.18 eV (16%)."], "members": [{"member": "amorphous Ru₅₀Ti₅₀", "note": "5 of 6 places gave a value. In 1 of 6 places it took a host atom's site.", "PBEsol": 0.21, "RPBE": 0.24}, {"member": "amorphous Ru₅₀Zr₅₀", "note": "In 3 of 6 places it took a host atom's site. Its record has doubts on 1 of 6 places.", "r²SCAN": 0.48, "PBEsol": 0.46, "RPBE": 0.45}, {"member": "amorphous Ru₅₀Ta₅₀", "note": "In 2 of 6 places it took a host atom's site. Its record has doubts on 1 of 6 places.", "r²SCAN": 0.74, "PBEsol": 0.68, "RPBE": 0.68}]}, {"quantity": "the mean barrier of the lowest single hop that was found from where it came to rest, in eV", "methods_and_checks": ["Plane-wave PAW DFT, on paths that a learned potential proposed, in cells of 100 to 120 atoms that learned potentials quenched. The other methods are single points on them, and PBEsol's and RPBE's are scaled to their own volumes. This missed its check. In 16 scored cases in glasses of metals alone, the main method's mean barrier was on average 48% from the measured activation energy of diffusion (Hahn et al., 1987; Dörner and Mehrer, 1991; Sharma et al., 1994; Faupel et al., 2003; Rigoni et al., 2024), and too low in all, where our mark was 20%. So these single hops' barriers and rates shouldn't be taken for those of long-range diffusion. Changes between guests in one glass were off by a mean of 0.18 eV, or 65% of their measured size, and 8 of the 8 over 0.3 eV had the right sign. Ag's mean barrier in CuZr was 32% over a doubtful measurement that we had set aside beforehand. No solution energy was checked. Sites differ, so in nitrides and carbides a case's mean solution energy has a standard error of about 0.24 eV (34% of its typical size), and its mean barrier one of 0.23 eV (18%). In other hosts those are 0.16 eV (26%) and 0.18 eV (16%)."], "members": [{"member": "amorphous Ru₅₀Ti₅₀", "note": "5 of 6 places gave a value. In 1 of 6 places it took a host atom's site.", "r²SCAN": 1.32, "PBEsol": 1.32, "RPBE": 1.22}, {"member": "amorphous Ru₅₀Zr₅₀", "note": "In 3 of 6 places it took a host atom's site. Its record has doubts on 1 of 6 places.", "r²SCAN": 1.28, "PBEsol": 1.28, "RPBE": 1.18}, {"member": "amorphous Ru₅₀Ta₅₀", "note": "In 2 of 6 places it took a host atom's site. Its record has doubts on 1 of 6 places.", "r²SCAN": 1.46, "PBEsol": 1.45, "RPBE": 1.34}], "agreement": {"margin": 0.05, "all methods": {"on_each_member's_sign": {"agree": 3, "disagree": 0}, "on_each_pair's_order": {"agree": 2, "disagree": 0, "too_close_to_tell": 1}}, "PBEsol against r²SCAN": {"on_each_member's_sign": {"agree": 3, "disagree": 0}, "on_each_pair's_order": {"agree": 2, "disagree": 0, "too_close_to_tell": 1}, "mean_difference": -0.00333, "mean_absolute_difference_as_percent_of_the_mean_size": 0.2, "mean_absolute_difference_in_changes_between_members_as_percent_of_their_mean_size": 5.6}, "RPBE against r²SCAN": {"on_each_member's_sign": {"agree": 3, "disagree": 0}, "on_each_pair's_order": {"agree": 2, "disagree": 0, "too_close_to_tell": 1}, "mean_difference": -0.107, "mean_absolute_difference_as_percent_of_the_mean_size": 7.9, "mean_absolute_difference_in_changes_between_members_as_percent_of_their_mean_size": 11.1}}}, {"quantity": "the mean energy at that hop's top, against the guest's element, in eV", "methods_and_checks": ["Plane-wave PAW DFT, on paths that a learned potential proposed, in cells of 100 to 120 atoms that learned potentials quenched. The other methods are single points on them, and PBEsol's and RPBE's are scaled to their own volumes. This missed its check. In 16 scored cases in glasses of metals alone, the main method's mean barrier was on average 48% from the measured activation energy of diffusion (Hahn et al., 1987; Dörner and Mehrer, 1991; Sharma et al., 1994; Faupel et al., 2003; Rigoni et al., 2024), and too low in all, where our mark was 20%. So these single hops' barriers and rates shouldn't be taken for those of long-range diffusion. Changes between guests in one glass were off by a mean of 0.18 eV, or 65% of their measured size, and 8 of the 8 over 0.3 eV had the right sign. Ag's mean barrier in CuZr was 32% over a doubtful measurement that we had set aside beforehand. No solution energy was checked. Sites differ, so in nitrides and carbides a case's mean solution energy has a standard error of about 0.24 eV (34% of its typical size), and its mean barrier one of 0.23 eV (18%). In other hosts those are 0.16 eV (26%) and 0.18 eV (16%)."], "members": [{"member": "amorphous Ru₅₀Ti₅₀", "note": "5 of 6 places gave a value. In 1 of 6 places it took a host atom's site.", "r²SCAN": 1.63, "PBEsol": 1.53, "RPBE": 1.46}, {"member": "amorphous Ru₅₀Zr₅₀", "note": "In 3 of 6 places it took a host atom's site. Its record has doubts on 1 of 6 places.", "r²SCAN": 1.76, "PBEsol": 1.75, "RPBE": 1.64}, {"member": "amorphous Ru₅₀Ta₅₀", "note": "In 2 of 6 places it took a host atom's site. Its record has doubts on 1 of 6 places.", "r²SCAN": 2.19, "PBEsol": 2.12, "RPBE": 2.01}], "agreement": {"margin": 0.05, "all methods": {"on_each_member's_sign": {"agree": 3, "disagree": 0}, "on_each_pair's_order": {"agree": 3, "disagree": 0}}, "PBEsol against r²SCAN": {"on_each_member's_sign": {"agree": 3, "disagree": 0}, "on_each_pair's_order": {"agree": 3, "disagree": 0}, "mean_difference": -0.06, "mean_absolute_difference_as_percent_of_the_mean_size": 3.2, "mean_absolute_difference_in_changes_between_members_as_percent_of_their_mean_size": 16.1}, "RPBE against r²SCAN": {"on_each_member's_sign": {"agree": 3, "disagree": 0}, "on_each_pair's_order": {"agree": 3, "disagree": 0}, "mean_difference": -0.157, "mean_absolute_difference_as_percent_of_the_mean_size": 8.4, "mean_absolute_difference_in_changes_between_members_as_percent_of_their_mean_size": 10.7}}}]}